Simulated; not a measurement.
{"formula": "SrNi2P4", "space_group": "Fddd", "property": "surface energy and work function", "of": {"face": "(0 1 0)", "termination": "2 P, with SrNi2 at 0.55 Å beneath it as cut"}, "method": {"name": "r²SCAN on a slab", "program": "dft", "known_error": "In our r²SCAN tests, work functions were 0.2 eV too low on average and up to 0.7 (37 faces of 16 crystals), and five elements' mean surface energies within 21% of measurement; compounds' are untested."}, "notes": ["The slab has no spin, so any moment that Ni would take up at the face is left out.", "The surface stress is rough: in our test on one face of a metal, it went from 0.8 to 1.9 N/m with the mesh and the thickness.", "The cut breaks 16.3 Sr–P (3.12 to 3.14 Å), 8.2 Ni–P (2.21 Å) and 4.1 Ni–Ni (2.72 Å) bonds per nm², besides 8.2 Sr–P (3.60 Å) contacts, for the two new faces together.", "The slab is bare and stoichiometric. A learned potential (PET-OMat) chose its cut and starting positions, from which r²SCAN relaxed it. A reconstruction may have been missed, and no other thickness was tried."], "structure": {"origin_choice": 2, "cell": {"a": 5.188, "b": 9.526, "c": 18.895}, "sites": [["Sr", "8a", 0.125, 0.125, 0.125], ["Ni", "16g", 0.125, 0.125, 0.505], ["P", "32h", 0.0646, 0.3176, 0.5681]], "relaxed_in": "r²SCAN", "starting_structure": "a calculated one from the Materials Project", "slab": {"atoms": 42, "thickness_A": 14.3, "surface_cell": {"a": 5.19, "b": 9.8, "gamma": 74.6}}}, "values": {"surface_energy_J_per_m2": 1.03, "work_function_eV": 3.85, "tensile_surface_stress_averaged_over_directions_N_per_m": 0.6, "outer_atoms_move_out_from_slab_middle_A": {"P": 0.07}}, "ground_state": {"method": "r²SCAN", "program": "dft", "energy_above_hull_meV_per_atom": 0, "magnetic_order": "none"}, "run_times": {"this_property": ["The learned potential PET-OMat, first guess at the structure, which DFT may not use (14 atoms): 9 s on 4 vCPUs (Intel Xeon).", "The learned potential PET-OMat, screening and relaxations of candidate slabs, 4 runs (at most 112 atoms): from 76 s (1 face) to 6.2 min (13 faces) on 16 vCPUs, summing to 11 min.", "r²SCAN relaxation in a fixed cell, 2 runs (28 k-points, cell with vacuum, 5 steps): 4 s (42 atoms) and 5 s (56 atoms) on one H100 GPU.", "r²SCAN relaxation in a fixed cell, 2 runs (cell with vacuum, 5 steps): 34 s (28 atoms, 49 k-points) and 55 s (42 atoms, 28 k-points) on 16 vCPUs (AMD EPYC).", "r²SCAN single point, 2 runs: 4 s (42 atoms, 60 k-points, cell with vacuum) and 5 s (28 atoms, 462 k-points) on one H100 GPU.", "r²SCAN single point, 6 runs: from 35 s (14 atoms, 900 k-points) to 1.9 min (42 atoms, 66 k-points, cell with vacuum) on 16 vCPUs (AMD EPYC), summing to 5.9 min.", "Together these used 4.9 vCPU-hours and 19 s of an H100.", "These runs were for 4 cuts of its faces together."]}}